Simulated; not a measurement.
{"formula": "TiTaSbO6", "space_group": "P-1", "property": "electric field gradients and quadrupole couplings", "method": {"name": "r²SCAN", "program": "dft", "known_error": "In our tests on 74 crystals, 83 quadrupole couplings of various elements lay typically 10% from the measured ones, and within 25% four times in five, though small ones can be far off."}, "notes": ["The gradients are for atoms at rest. Vzz is the tensor's principal value of largest size. A coupling is the size of eQVzz/h, for the isotope's tabulated quadrupole moment Q (Stone, IAEA, INDC(NDS)-0833, 2021). A site's number counts its element's sites in the structure's order.", "Spin–orbit coupling is left out, which can move the gradients at and beside Ta and Sb. In our tests it moved some heavy elements' by next to nothing, and Bi's in Bi₂Se₃ by over half.", "The remaining notes are on the crystal's structure and ground state.", "The gap in r²SCAN is typically 20 to 30% too narrow, by our tests."], "caution": "Some of these results are doubtful; see the notes after them.", "structure": {"cell": {"a": 4.837, "b": 5.507, "c": 8.65, "alpha": 91.55, "beta": 106.26, "gamma": 90.38}, "sites": [["Ti", "2i", 0.0643, 0.3274, 0.1528], ["Ta", "2i", 0.4138, 0.1752, 0.8482], ["Sb", "2i", 0.2981, 0.7424, 0.4991], ["O", "2i", 0.0945, 0.9244, 0.7772], ["O", "2i", 0.1741, 0.4311, 0.7743], ["O", "2i", 0.2214, 0.6527, 0.0606], ["O", "2i", 0.3424, 0.1514, 0.063], ["O", "2i", 0.3502, 0.4161, 0.3625], ["O", "2i", 0.4863, 0.0865, 0.6365]], "relaxed_in": "r²SCAN", "starting_structure": "a calculated one from the Materials Project"}, "values": {"sites": {"Ti": {"Vzz_1e21_V_per_m2": -1.56, "asymmetry": 0.74, "isotope": "49Ti", "quadrupole_coupling_size_MHz": 9.33, "highest_NQR_line_MHz": 1.88}, "Ta": {"Vzz_1e21_V_per_m2": -10.6, "asymmetry": 0.34, "isotope": "181Ta", "quadrupole_coupling_size_MHz": 813, "highest_NQR_line_MHz": 172}, "Sb": {"Vzz_1e21_V_per_m2": -35.7, "asymmetry": 0.33, "Vzz_axis": "at 43° to its shortest bond (to O)", "isotope": "121Sb", "quadrupole_coupling_size_MHz": 469, "highest_NQR_line_MHz": 138}, "O1": {"Vzz_1e21_V_per_m2": 1.47, "asymmetry": 0.45, "isotope": "17O", "quadrupole_coupling_size_MHz": 0.91, "highest_NQR_line_MHz": 0.263}, "O2": {"Vzz_1e21_V_per_m2": 1.64, "asymmetry": 0.27, "isotope": "17O", "quadrupole_coupling_size_MHz": 1.02, "highest_NQR_line_MHz": 0.301}, "O3": {"Vzz_1e21_V_per_m2": -2.91, "asymmetry": 0.43, "isotope": "17O", "quadrupole_coupling_size_MHz": 1.8, "highest_NQR_line_MHz": 0.522}, "O4": {"Vzz_1e21_V_per_m2": -3.93, "asymmetry": 0.73, "isotope": "17O", "quadrupole_coupling_size_MHz": 2.44, "highest_NQR_line_MHz": 0.673}, "O5": {"Vzz_1e21_V_per_m2": -7.24, "asymmetry": 0.81, "isotope": "17O", "quadrupole_coupling_size_MHz": 4.48, "highest_NQR_line_MHz": 1.22}, "O6": {"Vzz_1e21_V_per_m2": -6.46, "asymmetry": 0.98, "isotope": "17O", "quadrupole_coupling_size_MHz": 4.0, "highest_NQR_line_MHz": 1.06}}}, "ground_state": {"method": "r²SCAN", "program": "dft", "energy_above_hull_meV_per_atom": 8, "magnetic_order": "none"}, "notes_on_the_results": {"notes": ["By Löwdin's projections, Sb's p orbital along the axis of Vzz holds 0.80 electrons, and the two across it 0.50 each on average. These counts move charge from anions to cations, so they compare only between sites with like neighbours, and to about 0.03 electron. In our tests such counts followed large changes of a gradient, but not always those of about 10%.", "Where the asymmetry is near 1, Vzz's sign and axis say little."]}, "run_times": {"this_property": ["r²SCAN single point with electric field gradients (18 atoms, 192 k-points): 15 s on 16 vCPUs (AMD EPYC).", "r²SCAN single point (18 atoms, 192 k-points): 16 s on 16 vCPUs (AMD EPYC).", "Together these used 8.3 vCPU-minutes."]}}